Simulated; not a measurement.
{"formula": "Cs2NbI5Br", "space_group": "I4mm", "property": "magnetic ground state among collinear orders", "method": {"name": "r²SCAN+rVV10", "program": "dft", "known_error": "On insulators without a U in our tests, it told rightly whether a magnet has a net moment or is an antiferromagnet in 124 of 135, missed measured ordered moments by 0.4 μB on average, and gave an order to 9 of 22 that really have none. Its competing phases and elements may have used any of our builds. Put on one zero, their energies agreed within 0.13 meV per atom in nine of ten, but about one magnetic run in fifty ended in another state."}, "notes": ["The moments are spins alone, and a site's is that within a sphere whose radius is about 0.4 of its atom's shortest bond. That holds only a third to three quarters of a 4d or 5d ion's spin.", "The values with spin–orbit coupling rest on a further run, with no atom moved and the spins started along c. All the others leave it out.", "Without a U, the gap in r²SCAN+rVV10 of a compound with moments on an open d shell can be several times too narrow."], "caution": "Some of these results are doubtful; see the notes after them.", "structure": {"cell": {"a": 8.286, "c": 10.782}, "sites": [["Cs", "4b", 0, 0.5, 0], ["Nb", "2a", 0, 0, 0.2457], ["I", "2a", 0, 0, 0.503], ["I", "8c", 0.2419, 0.2419, 0.2501], ["Br", "2a", 0, 0, 0.0112]], "relaxed_in": "r²SCAN+rVV10", "starting_structure": "a calculated one from the Alexandria database"}, "values": {"magnetic_order": "antiferromagnetic", "kind_of_order_is_decided_in_this_method": true, "net_moment_μB_per_formula_unit": 0.0, "site_moments_μB": {"Nb": [0.68, -0.68]}, "with_spin_orbit": {"sizes_of_spin_moments_μB": {"Nb": 0.67}}, "without_it_on_the_same_k_points": {"sizes_of_spin_moments_μB": {"Nb": 0.67}}, "list_of_orders": [{"order": "the ground state's order (spins opposed in half of the Nb–Nb pairs at 7.96 Å)", "energy_meV_per_magnetic_atom": -5.4}, {"order": "parallel spins", "energy_meV_per_magnetic_atom": 0}, {"order": "spins opposed in all of the Nb–Nb pairs at 7.96 Å", "energy_meV_per_magnetic_atom": 0.1}, {"order": "no moments", "energy_meV_per_magnetic_atom": 347}]}, "ground_state": {"method": "r²SCAN+rVV10", "program": "dft", "energy_above_hull_meV_per_atom": 0}, "notes_on_the_results": {"notes": ["By their coarse meshes of k-points, the list's energies can be several meV off.", "Spins are opposed in half of the Nb–Nb pairs at 7.96 Å and in all at 8.29 Å. The spins form alternating (110) layers, 5.9 Å apart. With its spins parallel, the net moment is 1.00 μB per formula unit, which counts the spin outside the spheres too.", "This is the lowest state found from four collinear starts. The list's distances and energies, per Nb, are from rougher runs with fewer k-points, on the structure relaxed from parallel spins. With the full k-points, and relaxed only where that promised a gain, this state lies 5.4 meV per Nb below parallel spins. Relaxing this order promised next to no gain, so its structure is the one to which the parallel start relaxed. In the list, the state at +347 is a metal."]}}